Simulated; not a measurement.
{"formula": "SnTe", "space_group": "Pnma", "property": "point defect", "of": {"defect": "Te vacancy"}, "method": {"name": "DD-RSH-CAM supercell at one k-point, with the atoms held where r²SCAN+rVV10 left them after a search in PBEsol, and corrected for its size", "program": "VASP 6.6.1, with our DFT code for the band gap and the permittivities, and pydefect 0.10.1 for the correction", "known_error": "Seven anion vacancies' levels were 0.2 eV from measured ones on average."}, "notes": ["Charges from +2 to 0 were calculated, in a supercell of 48 atoms whose images lie 9.5 Å apart. There, at one mean-value k-point, away from Γ, VASP relaxed seven defect structures with PBEsol, and then, with r²SCAN+rVV10, the best at each charge that the defect held. A relaxation stops, often at its first step in the second functional, once it is predicted to gain under 4 meV more in the first or 8 meV in the second, and that gain is counted. One that runs out of steps may have up to 50 meV left. The size correction (after Kumagai and Oba) uses a static permittivity of 26 to 54 by axis."], "caution": "Some of these results are doubtful; see the notes after them.", "values": {"host_band_gap_eV": 0.35, "stable_charges": [2, 0], "further_charges_may_be_stable": true, "transition_levels": [{"charges": "+2/0", "above_valence_band_eV": 0.24, "below_conduction_band_eV": 0.11}]}, "structure": {"cell": {"a": 12.256, "b": 4.429, "c": 4.748}, "sites": [["Sn", "4c", 0.12, 0.25, 0.0922], ["Te", "4c", 0.358, 0.25, 0.0112]], "relaxed_in": "r²SCAN+rVV10", "starting_structure": "a calculated one from the Open Quantum Materials Database"}, "ground_state": {"method": "r²SCAN+rVV10", "program": "our DFT code", "energy_above_hull_meV_per_atom": 13, "magnetic_order": "none"}, "notes_on_the_results": {"notes": ["VASP then ran DD-RSH-CAM on three of the defect's structures and on the perfect cell, with the atoms held. Those are the states that were stable in r²SCAN or might become so, and the hybrid hasn't tested any other charge. The valence-band top is the perfect cell's highest level, moved by r²SCAN's step from its k-point to the true top, and the gap of 0.4 eV is DD-RSH-CAM's by our DFT code. These values leave out spin–orbit coupling, which narrows the ground state's gap by 0.08 eV. DD-RSH-CAM's share of exact exchange falls from 100% at short range to 5% at long range, which is the inverse of the crystal's electronic permittivity, and is half way between at 0.4 Å.", "As the Fermi level rises through the gap, the defect's charge goes from +2 to 0. (+2/0) lies 0.24 eV above the valence-band top and 0.11 eV below the conduction-band bottom. It takes more than one electron at once (negative U), and there the charge +1 lies 0.10 eV higher by a hydrogen-like estimate. No negative state was found to be stable in the gap.", "Counting from the valence-band top, the study from r²SCAN+rVV10's energies, in HSE06's gap of 0.5 eV, has (+2/0) at 0.19 eV. That puts (+2/0) 0.28 eV below HSE06's conduction-band bottom.", "At a charge of +2, its 5 nearest Sn (at first 2.94 to 3.55 Å away) move by up to 0.8 Å outwards and 0.1 Å inwards. At a charge of 0, its 5 nearest Sn (at first 2.94 to 3.55 Å away) move by up to 0.4 Å outwards and 0.9 Å inwards.", "No run was made at a negative charge, since the search stops where PBEsol shows no level of the defect's own for more electrons, so such a state isn't ruled out. That near the valence-band top, and at so high a charge, (+2/0) may not lie in the gap at all, given the error of the correction for the cell's size.", "The remaining notes are on the crystal's structure and ground state.", "The crystal lies 13 meV per atom above another structure of this formula, a measured one (COD 4031692) in space group Fm-3m.", "In r²SCAN+rVV10, a gap as narrow as this crystal's is often half the real one, or less."]}, "run_times": {"this_property": ["Our DFT code, r²SCAN DFPT permittivity and Born charges with their ground state (8 atoms, 168 k-points, further k-points of its own for the field's response): 66 s on 16 vCPUs (AMD EPYC).", "Our DFT code, RPA@r²SCAN dielectric matrix at one q-point with its ground state (8 atoms, 4 k-points, 1,075 empty bands, 150 eV screening cutoff): 25 s on 16 vCPUs (AMD EPYC).", "Our DFT code, DD-RSH-CAM single point (8 atoms, 72 k-points): 2.4 min on 16 vCPUs (AMD EPYC).", "Our DFT code, DD-RSH-CAM's screened stand-in single point with band energies, 3 runs (8 atoms, 72 k-points): from 3.5 min (bands at 8 k-points) to 4.2 min (bands at 10 k-points) on 16 vCPUs (AMD EPYC), summing to 11 min.", "Our DFT code, r²SCAN single point, 2 runs (8 atoms): 8 s (40 k-points) and 15 s (168 k-points) on 4 vCPUs (AMD EPYC).", "Our DFT code, r²SCAN single point with band energies (8 atoms, 100 k-points, bands at 121 k-points): 8 s on 16 vCPUs (AMD EPYC).", "Our DFT code, r²SCAN single point with band energies, 4 runs (8 atoms): from 10 s (72 k-points, bands at 4 k-points) to 14 s (100 k-points, bands at 10 k-points) on 4 vCPUs, summing to 48 s.", "Our DFT code, HSE06 single point with band energies (8 atoms, 72 k-points, bands at 8 k-points): 3.0 min on 16 vCPUs (AMD EPYC).", "Our DFT code, r²SCAN DFPT Γ-point phonons, permittivity and Born charges with their ground state (8 atoms, 168 k-points, further k-points of its own for the field's response): 1.7 min on 16 vCPUs (AMD EPYC).", "pydefect, finite-size charge corrections, 8 runs: 2 to 4 s each on 4 vCPUs (Intel Xeon), summing to 19 s.", "Its runs, timed or not, include those on the perfect crystal, and the semilocal search for the defect's structures."]}}